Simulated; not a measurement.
{"formula": "Ca3Pt2Ge3", "space_group": "Cmcm", "property": "electric field gradients and quadrupole couplings", "method": {"name": "r²SCAN", "program": "dft", "known_error": "These runs use's own PAW data, which differ from the ground state's."}, "notes": ["The gradients are for atoms at rest. Vzz is the tensor's principal value of largest size. A coupling is the size of eQVzz/h, for the isotope's tabulated quadrupole moment Q (Stone, IAEA, INDC(NDS)-0833, 2021). A site's number counts its element's sites in the structure's order.", "Spin–orbit coupling is left out, which can move the gradients at and beside Pt. In our tests it moved some heavy elements' by next to nothing, and Bi's in Bi₂Se₃ by over half.", "We haven't compared a gradient at Pt with measurement, so the known error doesn't cover it."], "caution": "Some of these results are doubtful; see the notes after them.", "values": {"sites": {"Ca1": {"Vzz_1e21_V_per_m2": 1.25, "asymmetry": 0.81, "isotope": "43Ca", "quadrupole_coupling_size_MHz": 1.23, "highest_NQR_line_MHz": 0.245}, "Ca2": {"Vzz_1e21_V_per_m2": -1.23, "asymmetry": 0.49, "isotope": "43Ca", "quadrupole_coupling_size_MHz": 1.22, "highest_NQR_line_MHz": 0.255}, "Pt": {"Vzz_1e21_V_per_m2": 19.5, "asymmetry": 0.27, "Vzz_axis": "towards a neighbouring Ge"}, "Ge1": {"Vzz_1e21_V_per_m2": 3.33, "asymmetry": 0.46, "isotope": "73Ge", "quadrupole_coupling_size_MHz": 15.8, "highest_NQR_line_MHz": 2.59}, "Ge2": {"Vzz_1e21_V_per_m2": -9.99, "asymmetry": 0.99, "isotope": "73Ge", "quadrupole_coupling_size_MHz": 47.3, "highest_NQR_line_MHz": 7.23}}}, "structure": {"cell": {"a": 4.36, "b": 10.635, "c": 14.523}, "sites": [["Ca", "4c", 0, 0.1328, 0.25], ["Ca", "8f", 0, 0.4146, 0.1117], ["Pt", "8f", 0, 0.2972, 0.6002], ["Ge", "4c", 0, 0.8326, 0.25], ["Ge", "8f", 0, 0.1254, 0.0354]], "relaxed_in": "r²SCAN", "starting_structure": "a calculated one from the Alexandria database"}, "ground_state": {"method": "r²SCAN", "program": "dft", "energy_above_hull_meV_per_atom": 12, "magnetic_order": "none"}, "notes_on_the_results": {"notes": ["By Löwdin's projections in the DFT code, Pt's d orbitals hold 9.00 electrons, and dxy + dx²−y² − (dxz + dyz)/2 − dz² is −0.05, with z along the axis of Vzz. These counts move charge from anions to cations, so they compare only between sites with like neighbours, and to about 0.03 electron. A positive imbalance makes Vzz more positive, but uneven p orbitals, which aren't counted, often outweigh it.", "The gradient at Pt is what is left of large parts that cancel.", "At Ca1, Ca2, Ge1 and Ge2, a coarser mesh of k-points may change the gradient by up to a quarter, or by 0.04 × 10²¹ V/m² where it is small.", "Where the asymmetry is near 1, Vzz's sign and axis say little."]}, "run_times": {"this_property": ["r²SCAN single point with electric field gradients (16 atoms, 648 k-points): 2.1 min on 4 vCPUs (Intel Xeon).", "r²SCAN single point with electric field gradients on a coarser k-mesh as a check (16 atoms, 288 k-points): 2.3 min on 4 vCPUs (Intel Xeon).", "r²SCAN single point (16 atoms, 288 k-points): 20 s on 16 vCPUs (Intel Xeon).", "Together these used 23 vCPU-minutes."]}}